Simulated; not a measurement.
{"property": "core-level binding energies and their shifts (XPS)", "surface": "bare anatase TiO₂(101)", "species": "CoCp(CO)2 (dicarbonyl(cyclopentadienyl)cobalt), adsorbed whole. 1 of its O is bonded to 1 Ti of the surface.", "structure_from": "r²SCAN+rVV10 in our DFT code relaxed it, after a search with a learned potential. It's the lowest structure found in which the adsorbate stays whole, and its reactions, which may lead lower, weren't searched for. In that functional it lies at -1.00 eV from the clean slab and the free adsorbate.", "series": ["Core levels after adsorption of compounds of Co on bare anatase TiO₂(101), changing the ligands", "Core levels after adsorption of CoCp(CO)2 on bare oxides, changing the oxide"], "slab": "The slab was cut from the bulk crystal, with 4 corrugated layers, of which the lowest is held. Its back is bare and relaxed. Here its cell has 98 O, 48 Ti, Co, 7 C and 5 H in all, on 1.16 nm², which makes 0.86 of the added species per nm².", "definition": "A binding energy is the energy that takes one electron out of that atom's core shell, with the other electrons relaxed and the nuclei held, as in the main line of an X-ray photoelectron spectrum (XPS). It counts from the clean face's vacuum level, with the substrate's own lines held where they are on the clean face, as spectra are aligned in practice. A measured spectrum counts from the sample's Fermi level, and so lies several eV lower, so it's the distances between the lines here, the substrate's included, that compare with one. A shift is this line less the other, so that a positive one is a higher binding energy. Its initial-state part is the change in the depth of the shell's Kohn–Sham level without a hole, and its final-state part is the rest, which is negative where the hole is better screened. Satellites, multiplets and vibrations are left out.", "method": "Plane-wave PAW DFT in VASP 6.6.1, in r²SCAN, HSE06 and PBEsol, all on that one structure, with a cutoff of 450 eV, real-space projectors, Gaussian smearing of 0.05 eV, the Γ point, and the Coulomb kernel cut off across the vacuum. The PAW files are O, Ti_sv, Co, C and H. Each energy is the difference of two self-consistent total energies, with and without the hole (ΔSCF). The hole is spherical and has no spin, and the rest of the core is frozen. The runs have no spin. The electron leaves the slab. Our own classical correction turns the thin slab, with a hole in every cell, into a thick solid with one hole. It treats the hole as a charge in a layered dielectric (after Komsa and Pasquarello, Phys. Rev. Lett. 110, 095505, 2013), whose permittivity is the slab's own answer to a field in r²SCAN. With a hole the bands' fillings are held, with few or no empty bands, so VASP's warnings of too few bands and of their order are expected. The energy is minimised until a step gains under 3 meV, or for at most 16 steps (twice, if those still gain over 30), in PBEsol from the ground state's orbitals, and then in each other functional from the last one's. That aims at the state which grows out of the ground state, though where the hole pulls an empty level down, electrons can drift into it. Charges are Bader's, from critic2, and count the hole's own. They're only a rough guide to a shift, since a hole makes its atom's basin swell, and the border between two atoms of one element moves easily. So a species' gain of Bader electrons overstates what the hole draws from the slab, most of all where its atom is bonded to the surface. A bond here is a distance within about 0.4 Å of the sum of two covalent radii.", "scale": "The calculation gives only differences, so each functional is made to match one measured line of each element, which no shift depends on: Co 2p3/2 at 778.06 eV from the Fermi level in CoTe₂ (as given by Shelke et al., 2025), with HSE06 made to match r²SCAN on CoCp(CO)2 gas instead; O 1s at 539.9 eV in H2O gas (as given by Ozaki et al., 2016); C 1s at 290.84 eV in CH4 gas (as given by Wang and Chong, 2025); Ti 2p3/2 at 453.8 eV from the Fermi level in titanium (as given by the X-Ray Data Booklet), with HSE06 made to match r²SCAN on TiCl4 gas instead. ", "known_errors": "Our lab check was on OH, water and small molecules on oxides, half of them on TiO₂. r²SCAN missed 14 measured shifts between two lines of one element in one sample by 0.30 eV on average, or 11% of their mean size (HSE06 by 0.31 eV and PBEsol by 0.29 eV), and by 1.1 at most, and had the right sign in 14 of the 14 of 0.2 eV or more. It missed 4 distances between lines of unlike elements by 0.34 eV on average, or 0.16% (HSE06 by 0.26 eV and PBEsol by 0.53 eV), and by 0.5 at most. That met our own marks. It had no case like this one, with such a species on this sort of substrate, so these values' errors may be larger. A transition metal's own line in a compound is less sure: r²SCAN missed 6 measured shifts of Ti, Cr, Fe and Co between gases by 0.45 eV on average, or 18% (HSE06 by 0.30 eV). The scale of Co and Ti is set in a metallic crystal, and carries over to other materials less well. On such scales r²SCAN's binding energies of gases were off from measurements by -0.1 to +0.1 eV for Sn, -1.2 to -0.3 eV for Ti, -1.1 to -0.3 eV for Cr, +0.3 to +0.4 eV for Fe and +0.2 to +0.9 eV for Co (at most 0.3%), and no other element was tested. A distance between such a line and another element's has that error too, and shifts between like compounds should be surer. On the molecules by which we chose the PAW files, r²SCAN's shifts differed on average from those of all-electron PySCF, whose whole core relaxes, by 0.04 eV for Co (5%; 2 molecules; 0.17 eV in the final-state part alone), 0.03 eV for O (2%; 8 molecules; 0.05 eV in the final-state part alone), 0.05 eV for C (1%; 10 molecules; 0.03 eV in the final-state part alone) and 0.09 eV for Ti (3%; 3 molecules; 0.10 eV in the final-state part alone). In tests on a few insulators and semiconductors, a line moved by 0.03 eV on average and 0.16 at most with the holes twice as far apart, at the same coverage (21 holes, in PBEsol); by 0.03 eV on average and 0.10 at most with a thicker slab (9 holes, in PBEsol); by 0.01 eV on average and 0.08 at most with a finer k-mesh (15 holes, in PBEsol); by 0.03 eV on average and 0.13 at most with a cutoff of 600 eV and exact projectors (9 holes, in r²SCAN). Between our thin slabs of one compound, the distance of the substrate's own lines from each other varies by up to about 0.4 eV (0.7 in SrTiO₃). No shift of a surface species from a free molecule was checked against measurements, and such a one also has the error of the face's vacuum level. The lines are for this coverage, and include the field of the species in the other cells. In three PBEsol tests outside metals, a quarter of the coverage moved a line by 0.14 to 0.37 eV, or 14 to 27% of the species' change to the vacuum level. A line also depends on its structure: bonds 0.02 Å shorter moved one molecule's Hf 4f by 0.22 eV.", "substrate": {"about": "Its own lines are of a hole on one atom near the clean slab's middle, which is only 6 Å under its outermost atoms, moved by their initial-state shifts to the mean of that element's atoms there.", "binding_energy_eV": {"Ti 2p3/2": {"r²SCAN": 463.4, "HSE06": 463.7, "PBEsol": 462.98}, "O 1s": {"r²SCAN": 535.58, "HSE06": 535.64, "PBEsol": 535.67}}, "electronic_permittivity_in_the_slab's_middle_in_r²SCAN": 5.3, "change_of_the_vacuum_level_from_the_clean_face's_in_r²SCAN_eV": -0.83}, "lines": [{"line": "Co 2p3/2", "atom": "Co1", "which_is": "Co in CoCp(CO)2, bonded to 7 C", "atoms_like_it_with_itself": 1, "bond_lengths_ang": {"C": "1.69 to 2.10"}, "height_over_the_clean_face's_outermost_heavy_atom_ang": 2.7, "binding_energy_eV": {"r²SCAN": 786.32, "HSE06": 786.34, "PBEsol": 786.2}, "shifts": [{"from": "free CoCp(CO)2's Co bonded to 7 C", "eV": {"r²SCAN": -0.15, "HSE06": -0.14, "PBEsol": -0.23}, "initial-state_part_in_r²SCAN_eV": 0.96, "final-state_part_in_r²SCAN_eV": -1.11}], "in_r²SCAN": {"bader_charge_without_and_with_the_hole_e": [0.58, 0.48], "species'_gain_of_bader_electrons_with_the_hole": 0.1, "correction_for_the_hole's_images_already_included_eV": 3.76}}, {"line": "O 1s", "atom": "O2", "which_is": "O in CoCp(CO)2, bonded to C, and to Ti of the surface", "atoms_like_it_with_itself": 1, "bond_lengths_ang": {"C": [1.16], "surface Ti": [2.39]}, "height_over_the_clean_face's_outermost_heavy_atom_ang": 1.4, "binding_energy_eV": {"r²SCAN": 538.91, "HSE06": 538.97, "PBEsol": 538.89}, "shifts": [{"from": "the substrate's own line", "eV": {"r²SCAN": 3.32, "HSE06": 3.33, "PBEsol": 3.22}, "initial-state_part_in_r²SCAN_eV": 2.05, "final-state_part_in_r²SCAN_eV": 1.27}, {"from": "free CoCp(CO)2's O bonded to C", "eV": {"r²SCAN": -0.12, "HSE06": -0.14, "PBEsol": -0.2}, "initial-state_part_in_r²SCAN_eV": 1.08, "final-state_part_in_r²SCAN_eV": -1.2}], "in_r²SCAN": {"bader_charge_without_and_with_the_hole_e": [-1.21, -0.73], "species'_gain_of_bader_electrons_with_the_hole": 0.1, "correction_for_the_hole's_images_already_included_eV": 3.69}}, {"line": "C 1s", "atom": "C3", "which_is": "C in CoCp(CO)2, bonded to O and Co", "atoms_like_it_with_itself": 2, "bond_lengths_ang": {"O": [1.15], "Co": [1.73]}, "height_over_the_clean_face's_outermost_heavy_atom_ang": 2.6, "binding_energy_eV": {"r²SCAN": 292.71, "HSE06": 293.13, "PBEsol": 292.68}, "shifts": [{"from": "free CoCp(CO)2's C bonded to O and Co", "eV": {"r²SCAN": -0.12, "HSE06": -0.1, "PBEsol": -0.19}, "initial-state_part_in_r²SCAN_eV": 0.86, "final-state_part_in_r²SCAN_eV": -0.98}], "in_r²SCAN": {"bader_charge_without_and_with_the_hole_e": [0.99, 0.42], "species'_gain_of_bader_electrons_with_the_hole": 0.09, "range_of_the_like_atoms'_initial-state_shifts_from_this_one_eV": [0.0, 0.24], "correction_for_the_hole's_images_already_included_eV": 3.78}}, {"line": "O 1s", "atom": "O4", "which_is": "O in CoCp(CO)2, bonded to C", "atoms_like_it_with_itself": 1, "bond_lengths_ang": {"C": [1.15]}, "height_over_the_clean_face's_outermost_heavy_atom_ang": 2.5, "binding_energy_eV": {"r²SCAN": 538.88, "HSE06": 538.98, "PBEsol": 538.87}, "shifts": [{"from": "the substrate's own line", "eV": {"r²SCAN": 3.3, "HSE06": 3.34, "PBEsol": 3.2}, "initial-state_part_in_r²SCAN_eV": 1.79, "final-state_part_in_r²SCAN_eV": 1.51}, {"from": "free CoCp(CO)2's O bonded to C", "eV": {"r²SCAN": -0.13, "HSE06": -0.12, "PBEsol": -0.21}, "initial-state_part_in_r²SCAN_eV": 0.83, "final-state_part_in_r²SCAN_eV": -0.96}], "in_r²SCAN": {"bader_charge_without_and_with_the_hole_e": [-1.14, -0.67], "species'_gain_of_bader_electrons_with_the_hole": 0.08, "correction_for_the_hole's_images_already_included_eV": 3.78}}, {"line": "C 1s", "atom": "C5", "which_is": "C in CoCp(CO)2, bonded to H, 2 C and Co", "atoms_like_it_with_itself": 5, "bond_lengths_ang": {"H": [1.08], "C": [1.41, 1.44], "Co": [2.1]}, "height_over_the_clean_face's_outermost_heavy_atom_ang": 2.7, "binding_energy_eV": {"r²SCAN": 290.49, "HSE06": 290.48, "PBEsol": 290.53}, "shifts": [{"from": "free CoCp(CO)2's C bonded to H, 2 C and Co", "eV": {"r²SCAN": -0.42, "HSE06": -0.4, "PBEsol": -0.48}, "initial-state_part_in_r²SCAN_eV": 0.67, "final-state_part_in_r²SCAN_eV": -1.09}], "in_r²SCAN": {"bader_charge_without_and_with_the_hole_e": [-0.08, -1.22], "species'_gain_of_bader_electrons_with_the_hole": 0.09, "range_of_the_like_atoms'_initial-state_shifts_from_this_one_eV": [-0.12, 0.17], "correction_for_the_hole's_images_already_included_eV": 3.78}}, {"line": "Ti 2p3/2", "atom": "Ti6", "which_is": "surface Ti bonded to 5 O, and to O of the species", "atoms_like_it_with_itself": 1, "bond_lengths_ang": {"O": [1.8, 1.83, 1.96, 1.97, 2.04], "species O": [2.39]}, "height_over_the_clean_face's_outermost_heavy_atom_ang": -0.8, "doubt": "Its energy was slow to settle, probably as electrons drifted into a level that the hole pulls down. So every functional's value may include some or all of that transfer, and a measured line may be split, or lie higher. ", "binding_energy_eV": {"r²SCAN": 463.16, "HSE06": 463.43, "PBEsol": 462.92}, "shifts": [{"from": "the substrate's own line", "eV": {"r²SCAN": -0.23, "HSE06": -0.27, "PBEsol": -0.06}, "initial-state_part_in_r²SCAN_eV": -0.27, "final-state_part_in_r²SCAN_eV": 0.04}], "in_r²SCAN": {"bader_charge_without_and_with_the_hole_e": [2.28, 2.04], "correction_for_the_hole's_images_already_included_eV": 3.43}}], "agreement_of_the_functionals": {"shifts_whose_sign_they_agree_on": 6, "shifts_whose_sign_they_disagree_on": 0, "other_shifts_within_0.1_eV_of_zero_in_one_or_more": 2, "their_mean_span": "0.11 eV, or 12% of the shifts' mean size"}, "clean_face's_top_atoms'_binding_energies_in_r²SCAN_eV": ["O bonded to 2 Ti, 0.0 Å deep: 535.58", "Ti bonded to 5 O, 0.9 Å deep: 463.26", "O bonded to 3 Ti, 0.6 Å deep: 535.92", "Ti bonded to 6 O, 1.4 Å deep: 463.46", "O bonded to 3 Ti, 1.4 Å deep: 535.66", "O bonded to 3 Ti, 2.4 Å deep: 536.18"], "structure": {"about": "In Å, with z along the outward normal. The atoms with lines are numbered, and the rest of the species and the slab's nearest atoms follow.", "cell_ang": [[11.325, 0.0, 0.0], [0.0, 10.247, 0.0], [0.0, 0.0, 29.0]], "atoms": ["Co1 0.00 0.00 0.00", "O2 -2.49 -0.50 -1.30", "C3 -0.23 1.71 -0.14", "O4 -0.39 2.84 -0.21", "C5 2.07 -0.32 -0.06", "Ti6 -2.64 0.34 -3.53", "C 0.53 -1.88 0.60", "C 1.41 -1.49 -0.47", "C 1.62 0.00 1.28", "C 0.70 -0.99 1.70", "H -0.14 -2.73 0.57", "H 1.52 -2.01 -1.40", "H 2.77 0.26 -0.64", "H 1.93 0.86 1.85", "H 0.19 -1.03 2.64", "C -1.49 -0.32 -0.74", "O -2.65 1.30 -5.06", "O -2.61 1.97 -2.70", "O -4.53 -0.16 -3.38", "O -0.73 -0.13 -3.47", "O -2.63 -1.61 -4.14", "O 3.04 -3.17 -2.73", "O 3.04 -0.17 -3.34", "O 1.16 -1.61 -4.13", "Ti -2.62 3.12 -4.12", "O -0.73 -3.15 -2.73", "O 1.17 1.96 -2.72", "Ti -4.51 -2.00 -4.14", "Ti -0.74 -1.98 -4.16", "Ti 3.04 -2.00 -4.15", "Ti 1.15 0.35 -3.58", "O -6.41 1.94 -2.72"]}, "run_times": ["the ground state of a slab in VASP, in PBEsol and then r²SCAN and then HSE06, with its answer to a field (159 atoms): 6,690 s on 16 vCPUs (Intel Xeon).", "a core hole of a slab in VASP, in PBEsol and then r²SCAN and then HSE06, 6 runs (159 atoms): 2,381 to 3,752 s each on 16 vCPUs (AMD EPYC, Intel Xeon)."]}